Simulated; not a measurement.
{"formula": "ZnF2", "space_group": "Pa-3", "property": "band gap under pressure", "method": {"name": "r²SCAN, from cells of slightly less and more volume with the shape and atoms relaxed, at 0 K", "program": "dft", "known_error": "In our tests of r²SCAN on nine mostly stiff crystals without moments, the gap's dE/d ln V was on average 1.0 eV from the measured one and its dE/dP 7 meV per GPa, though a soft crystal's error per GPa can be many times that."}, "notes": ["The remaining notes are on the crystal's structure and ground state.", "The gap of a halide in r²SCAN is typically 25 to 35% too narrow, by our tests."], "caution": "The crystal's structure or ground state is in some doubt; see the notes after the results.", "values": {"gap_slope_with_pressure_meV_per_GPa": 24.1, "gap_slope_with_log_volume_eV": -3.18, "least_direct_gap_slope_with_log_volume_eV": -3.18, "hydrostatic_bulk_modulus_GPa": 132}, "measured": ["Measured on ZnF2 (P42/mnm): bulk modulus 105.2 GPa (adiabatic).", "Measured on ZnF2 (rutile, P42/mnm): bulk modulus 110.54 GPa (298 K, adiabatic, Hill average of single-crystal constants, ultrasonic pulse).", "Measured on ZnF2 (rutile, P42/mnm): bulk modulus 109.57 GPa (298 K, isothermal, Hill average of single-crystal constants, ultrasonic pulse)."], "structure": {"cell": {"a": 5.016}, "sites": [["Zn", "4a", 0, 0, 0], ["F", "8c", 0.3419, 0.3419, 0.3419]], "relaxed_in": "r²SCAN", "starting_structure": "a calculated one from the Alexandria database"}, "ground_state": {"method": "r²SCAN", "program": "dft", "energy_above_hull_meV_per_atom": 33, "band_gap_eV": 4.31, "magnetic_order": "none"}, "notes_on_the_results": {"notes": ["With 2% less and more volume (steps of 0.02 in ln V), and the shape and atoms relaxed, the pressure changes by +2.76 and −2.52 GPa, which is a bulk modulus of 132 GPa.", "The r²SCAN gap changes by +64 meV when squeezed and by −63 meV when stretched, so dE/d ln V is −3.18 eV and dE/dP is 24.1 meV per GPa.", "The gap stays direct, so the least direct gap has nearly the same slope.", "The remaining notes are on the crystal's structure and ground state.", "The crystal lies 33 meV per atom above another structure of this formula, a measured one (COD 2103615) in space group P4_2/mnm."]}, "run_times": {"this_property": ["r²SCAN relaxation in a fixed cell, 3 runs (12 atoms, 432 k-points): from 5 s (1 step) to 7 s (3 steps) on 16 vCPUs (Intel Xeon), summing to 19 s.", "r²SCAN single point with band energies, 3 runs (12 atoms, 5×5×5 k-mesh, bands at 15 k-points): 4 s each on 4 vCPUs (AMD EPYC), summing to 12 s.", "Together these used 5.9 vCPU-minutes."]}}